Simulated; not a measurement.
{"formula": "MgCoO(PO4)", "space_group": "P-1", "property": "band gap", "method": {"name": "HSE06, without phonons or spin–orbit coupling", "program": "dft", "known_error": "In our tests on 44 magnetic insulators of 3d metals, HSE06 missed the measured gap, mostly an edge of absorption, by 0.7 eV on average, and was usually too wide."}, "notes": ["The least direct gap is taken within one spin.", "Excitations within a partly filled d shell can absorb light far below this gap.", "Coordinates of k are in the reciprocal axes of the conventional cell.", "The remaining notes are on the crystal's structure and ground state.", "r²SCAN+U can choose the wrong magnetic order, or give one to a crystal that really has none."], "structure": {"cell": {"a": 5.253, "b": 5.473, "c": 6.73, "alpha": 106.04, "beta": 106.29, "gamma": 97.57}, "sites": [["Mg", "2i", 0.2485, 0.6224, 0.2336], ["Co", "1a", 0, 0, 0], ["Co", "1b", 0, 0, 0.5], ["P", "2i", 0.3301, 0.6104, 0.7439], ["O", "2i", 0.0891, 0.9346, 0.2536], ["O", "2i", 0.1396, 0.6445, 0.8865], ["O", "2i", 0.2363, 0.7229, 0.5579], ["O", "2i", 0.3327, 0.3185, 0.6534], ["O", "2i", 0.3704, 0.2726, 0.1142]], "relaxed_in": "r²SCAN+U (U = 2.3 eV on Co)", "starting_structure": "a calculated one from the Alexandria database"}, "values": {"band_gap_eV": 2.98, "gap_type": "indirect", "valence_top_at": "zone-boundary point k = (0.5, 0.5, −0.5)", "conduction_bottom_at": "zone-boundary point k = (0, 0, 0.5)", "least_direct_gap_eV": 3.02, "least_direct_gap_at": "zone-boundary point k = (0.5, 0.5, −0.5)", "sizes_of_the_largest_moments_within_atomic_spheres_μB": {"Co": 2.97}}, "ground_state": {"method": "r²SCAN+U", "program": "dft", "energy_above_hull_meV_per_atom": 61, "band_gap_eV": 1.59, "magnetic_order": "ferrimagnetic", "kind_of_order_is_decided_in_this_method": false}, "notes_on_the_results": {"notes": ["Both edges belong to the spin of the negative moments.", "The remaining notes are on the crystal's structure and ground state.", "Its opposed Co moments are equal, as in an antiferromagnet, and it counts as ferrimagnetic only because no symmetry relates their sites."]}, "run_times": {"this_property": ["HSE06 single point with band energies (16 atoms, 45 k-points, bands at 7 k-points, spin-polarised): 40 s on 16 vCPUs (AMD EPYC)."]}}